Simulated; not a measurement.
{"formula": "AgCu2F6", "space_group": "P2_1/c", "property": "electronic permittivity and Born charges", "method": {"name": "HSE06 perturbation theory, with the ions held, on the structure from r²SCAN, in its magnetic order", "program": "dft", "known_error": "In our tests of HSE06 on 15 magnetic insulators, beside four in which it gave no value or didn't finish, the electronic permittivity was typically 6% from the measured one, and no crystal's mean error was much over 10%, except in two compounds of Eu, whose values were 20 and 51% too high, but no tested crystal had a moment on a 4d or 5d metal."}, "notes": ["The indices and the reflectance, at normal incidence, hold well below the gap and above the vibrations, and the polarisability is by Clausius and Mossotti's relation. A single permittivity is a mean over directions, and the single index and the reflectance follow from the mean electronic permittivity. The principal indices are listed lowest first, and the birefringence is their spread.", "Tensors have x along a and y in the plane of a and b, and a Born tensor is that of the atom at its site's listed position, with a row for each direction of the field. An element's sites are numbered in the structure's order.", "The structure's stability wasn't tested in HSE06.", "The remaining notes are on the crystal's structure and ground state.", "r²SCAN can choose the wrong magnetic order, or give one to a crystal that really has none."], "caution": "Some of these results are doubtful; see the notes after them.", "values": {"electronic_permittivity": 2.85, "refractive_index": 1.69, "principal_refractive_indices": [1.566, 1.72, 1.773], "birefringence": 0.207, "reflectance_below_the_gap": 0.066, "electronic_polarisability_Å3_per_formula_unit": 10.3, "electronic_permittivity_tensor": [[2.85, 0, -0.34], [0, 2.96, 0], [-0.34, 0, 2.74]], "born_charges_e": [{"site": "Ag", "mean": 2.32, "tensor": [[2.27, -0.4, -0.4], [-0.39, 2.43, -0.23], [-0.36, -0.14, 2.26]]}, {"site": "Cu", "mean": 2.24, "tensor": [[2.23, -0.26, -0.31], [-0.23, 2.28, -0.32], [-0.29, 0.02, 2.2]]}, {"site": "F1", "mean": -1.13, "tensor": [[-1.06, -0.53, 0.2], [-0.57, -1.13, 0.21], [0.15, 0.23, -1.19]]}, {"site": "F2", "mean": -1.15, "tensor": [[-1.18, 0.61, 0.13], [0.64, -1.25, -0.28], [0.15, -0.21, -1.03]]}, {"site": "F3", "mean": -1.12, "tensor": [[-1.12, -0.53, 0.18], [-0.47, -1.12, 0.15], [0.17, 0.21, -1.11]]}]}, "structure": {"cell": {"a": 4.755, "b": 4.683, "c": 10.713, "beta": 108.1}, "sites": [["Ag", "2a", 0, 0, 0], ["Cu", "4e", 0.3371, 0.0031, 0.3306], ["F", "4e", 0.0591, 0.2106, 0.8346], ["F", "4e", 0.2869, 0.6756, 0.9823], ["F", "4e", 0.4147, 0.198, 0.1885]], "relaxed_in": "r²SCAN", "starting_structure": "a calculated one from the Alexandria database"}, "ground_state": {"method": "r²SCAN", "program": "dft", "energy_above_hull_meV_per_atom": 15, "magnetic_order": "antiferromagnetic"}, "notes_on_the_results": {"notes": ["Where the gap without exact exchange is narrow or closed, as it is here, HSE06's electronic permittivity can be far off.", "The remaining notes are on the crystal's structure and ground state.", "The crystal's relaxation began in space group P4_2/mnm with 18 atoms in the primitive cell, and didn't keep that symmetry.", "Against the structure on which the magnetic orders were first compared, the lowest one's relaxation strains the crystal by up to 7.1% and shifts atoms by up to 0.19 Å.", "Without a U, the gap in r²SCAN of a compound with moments on an open d shell can be several times too narrow."]}, "run_times": {"this_property": ["HSE06 single point (36 atoms, 24 k-points, spin-polarised): 2.8 min on 16 vCPUs (Intel Xeon).", "HSE06 DFPT permittivity and Born charges with their ground state (36 atoms, 24 k-points, further k-points of its own for the field's response, spin-polarised): 18 min on 32 vCPUs (Intel Xeon).", "Together these used 11 vCPU-hours."]}}